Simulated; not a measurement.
{"formula": "Sr5SeS4", "space_group": "C2/m", "property": "point defect", "of": {"defect": "interstitial H"}, "method": {"name": "HSE06 supercell at one k-point, with the atoms held where r²SCAN+rVV10 left them after a search in PBEsol, and corrected for its size", "program": "VASP 6.6.1, with our DFT code for the band gap and the permittivities, and pydefect 0.10.1 for the correction", "known_error": "Hydrogen's levels were 0.09 eV from measured ones on average in eight semiconductors, though in wide gaps it came out deep where a shallow state is also seen."}, "notes": ["Charges from +1 to −1 were calculated, in a supercell of 50 atoms whose images lie 10.5 Å apart. There, at one mean-value k-point, away from Γ, VASP relaxed 13 defect structures with PBEsol, and then, with r²SCAN+rVV10, the best at each charge that the defect held. A relaxation stops, often at its first step in the second functional, once it is predicted to gain under 4 meV more in the first or 8 meV in the second, and that gain is counted. One that runs out of steps may have up to 50 meV left. The size correction (after Kumagai and Oba) uses a static permittivity of 10.3.", "Only its likeliest places were calculated, so a lower one may have been missed. Only the nearest neighbours are listed, so longer bonds may be left out.", "The remaining notes are on the crystal's structure and ground state.", "The gap in r²SCAN+rVV10 is typically 20 to 30% too narrow, by our tests."], "caution": "Some of these results are doubtful; see the notes after them.", "structure": {"cell": {"a": 14.216, "b": 4.285, "c": 10.502, "beta": 119.5}, "sites": [["Sr", "2a", 0, 0, 0], ["Sr", "4i", 0.2019, 0, 0.8045], ["Sr", "4i", 0.3969, 0, 0.6034], ["Se", "2c", 0, 0, 0.5], ["S", "4i", 0.2007, 0, 0.2981], ["S", "4i", 0.4008, 0, 0.0996]], "relaxed_in": "r²SCAN+rVV10", "starting_structure": "a calculated one from the Alexandria database"}, "values": {"host_band_gap_eV": 3.29, "stable_charges": [1, -1], "transition_levels": [{"charges": "+1/-1", "above_valence_band_eV": 2.07, "below_conduction_band_eV": 1.22}]}, "ground_state": {"method": "r²SCAN+rVV10", "program": "our DFT code", "energy_above_hull_meV_per_atom": 5, "magnetic_order": "none"}, "notes_on_the_results": {"notes": ["VASP then ran HSE06 on four of the defect's structures and on the perfect cell, with the atoms held. Those are the states that were stable in r²SCAN or might become so, and the hybrid hasn't tested any other charge. The valence-band top is the perfect cell's highest level, moved by r²SCAN's step from its k-point to the true top, and the gap of 3.3 eV is HSE06's by our DFT code.", "As the Fermi level rises through the gap, the defect's charge goes from +1 to −1. (+1/−1) lies 2.07 eV above the valence-band top and 1.22 eV below the conduction-band bottom. It takes more than one electron at once (negative U), and there the charge 0 lies 0.71 eV higher.", "Counting from the valence-band top, the study from r²SCAN+rVV10's energies, in the same gap, has (+1/−1) at 1.99 eV.", "At a charge of +1, it has 1 S at 1.37 Å. At a charge of −1, it has 4 Sr at 2.40 to 2.43 Å and 4 S at 2.82 to 2.85 Å.", "HSE06 often makes so wide a gap too narrow, by a few tenths of an eV or, in the widest, by over 2 eV, so levels may lie further from one edge or both than is given, and one just inside the true gap may be missed."]}, "run_times": {"this_property": ["Our DFT code, r²SCAN single point, 2 runs (10 atoms): 6 s (36 k-points) and 16 s (144 k-points) on 4 vCPUs (AMD EPYC).", "Our DFT code, r²SCAN single point with band energies (10 atoms, 36 k-points, bands at 86 k-points): 8 s on 16 vCPUs (AMD EPYC).", "Our DFT code, r²SCAN single point with band energies (10 atoms, 36 k-points, bands at 33 k-points): 13 s on 4 vCPUs (AMD EPYC).", "Our DFT code, HSE06 single point with band energies (10 atoms, 36 k-points, bands at 1 k-point): 43 s on 16 vCPUs (Intel Xeon).", "Our DFT code, r²SCAN single point with band energies (10 atoms, 81 k-points, bands at 4 k-points): 12 s on 4 vCPUs (Intel Xeon).", "Our DFT code, r²SCAN DFPT Γ-point phonons, permittivity and Born charges with their ground state (10 atoms, 36 k-points, further k-points of its own for the field's response): 22 s on 16 vCPUs (Intel Xeon).", "pydefect, finite-size charge corrections, 20 runs: 2 to 4 s each on 4 vCPUs (AMD EPYC), summing to 49 s.", "Its runs, timed or not, include those on the perfect crystal, and the semilocal search for the defect's structures."]}}